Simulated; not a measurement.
{"formula": "MgCoFe4O8", "space_group": "R3m", "property": "phonon spectrum", "method": {"name": "harmonic phonons by finite displacements in r²SCAN+U", "program": "The DFT code for the forces and phonopy 4.13 for the interpolation, with our own scripts for the force constants and sums", "known_error": "In our tests of r²SCAN on magnetic insulators, mostly with a U, the highest optical frequency at Γ, without any longitudinal shift, was typically 1% from the measured one and at worst 35% (17 crystals), and the entropy, which lacks the spins' part, up to 22% too low (4)."}, "notes": ["The force constants are from frozen waves at 4 distinct wavevectors, on a superlattice that is at least 11 Å across.", "The LO–TO splitting is from Born charges and ε∞ found by perturbation theory with PBEsol+U, on the crystal as relaxed in PBEsol+U, with a U of 3.32 eV on Co and 3.5 eV on Fe, so the longitudinal modes and the highest frequency are less sure than the rest.", "The optical frequencies at Γ are without the shift of the longitudinal modes.", "The sums over the modes are given whether or not the crystal survives to each temperature, and leave out anharmonicity, thermal expansion and the spins' part.", "The forces are those of its calculated ferrimagnetic order at 0 K.", "An instability between the calculated wavevectors could be missed, as could a weak one to a uniform strain.", "The Debye temperature is that of a Debye spectrum with the same mean frequency, and can lie far from the usual one, which rests on the sound waves.", "The dispersion's lines are in the reciprocal axes of the conventional cell, and run from Γ up to the wave that doubles the primitive cell. A point with * is interpolated, which is least sure for the lowest branches, and can make a real mode imaginary. At ζ = 0 the longitudinal modes have their shift for that direction.", "Wavevectors q are in the reciprocal axes of the conventional cell.", "The remaining notes are on the crystal's structure and ground state.", "In our tests on oxides, the gap in r²SCAN with a U missed measured ones by 0.5 eV on average, and was about as often too wide as too narrow.", "r²SCAN+U can choose the wrong magnetic order, or give one to a crystal that really has none."], "values": {"has_imaginary_modes": false, "highest_frequency_cm-1": 686, "optical_frequencies_at_gamma_cm-1": [127, 145, 145, 186, 186, 196, 204, 204, 223, 251, 251, 322, 323, 323, 331, 331, 347, 347, 364, 380, 385, 385, 395, 395, 400, 462, 471, 474, 474, 492, 492, 517, 534, 534, 550, 589, 589, 658, 679], "highest_longitudinal_frequency_at_gamma_cm-1": 680, "frequencies_at_zone_boundary_cm-1": {"q = (0, 0, 3/2)": [95, 95, 123, 150, 150, 172, 172, 184, 201, 201, 227, 238, 313, 313, 318, 318, 323, 323, 335, 346, 346, 350, 371, 378, 388, 388, 410, 410, 466, 466, 484, 486, 486, 493, 532, 532, 579, 579, 587, 607, 666, 686], "q = (1/2, 0, 1/2)": [103, 103, 128, 131, 139, 179, 183, 201, 208, 229, 241, 255, 273, 274, 294, 324, 326, 332, 337, 345, 357, 372, 374, 382, 384, 400, 412, 433, 459, 464, 472, 477, 486, 519, 527, 536, 541, 574, 615, 637, 663, 672], "q = (0, 1/2, 1)": [123, 128, 139, 143, 175, 184, 186, 192, 206, 232, 243, 243, 253, 293, 306, 322, 328, 330, 335, 339, 361, 370, 371, 391, 396, 410, 418, 434, 439, 456, 490, 494, 500, 509, 527, 535, 538, 566, 617, 630, 647, 669]}, "dispersion_cm-1": {"(ζ, 0, 0)": {"ζ = 0": [0, 0, 0, 126, 145, 146, 187, 187, 196, 204, 207, 223, 251, 253, 322, 323, 325, 331, 346, 347, 364, 380, 382, 385, 392, 395, 400, 442, 462, 471, 474, 475, 492, 492, 517, 534, 550, 589, 589, 642, 658, 679], "ζ = 3/4*": [88, 118, 138, 153, 158, 169, 173, 193, 197, 205, 216, 241, 286, 287, 319, 323, 333, 338, 340, 350, 355, 358, 371, 376, 391, 394, 408, 418, 463, 465, 474, 485, 488, 504, 533, 534, 552, 576, 603, 634, 651, 679], "ζ = 3/2": [123, 128, 139, 143, 175, 184, 186, 192, 206, 232, 243, 243, 253, 293, 306, 322, 328, 330, 335, 339, 361, 370, 371, 391, 396, 410, 418, 434, 439, 456, 490, 494, 500, 509, 527, 535, 538, 566, 617, 630, 647, 669]}, "(ζ, ζ, 0)": {"ζ = 0": [0, 0, 0, 126, 145, 146, 187, 187, 196, 204, 207, 223, 251, 253, 322, 323, 325, 331, 346, 347, 364, 380, 382, 385, 392, 395, 400, 442, 462, 471, 474, 475, 492, 492, 517, 534, 550, 589, 589, 642, 658, 679], "ζ = 1/3*": [118, 135, 143, 150, 152, 176, 188, 195, 211, 215, 241, 248, 275, 287, 295, 318, 328, 336, 345, 348, 356, 360, 373, 373, 393, 415, 420, 424, 449, 462, 475, 486, 500, 521, 529, 537, 544, 555, 619, 642, 652, 664], "ζ = 1/2": [123, 128, 139, 143, 175, 184, 186, 192, 206, 232, 243, 243, 253, 293, 306, 322, 328, 330, 335, 339, 361, 370, 371, 391, 396, 410, 418, 434, 439, 456, 490, 494, 500, 509, 527, 535, 538, 566, 617, 630, 647, 669]}, "(0, 0, ζ)": {"ζ = 0": [0, 0, 0, 126, 145, 145, 187, 187, 200, 204, 204, 224, 251, 251, 322, 323, 323, 331, 331, 347, 347, 364, 380, 385, 385, 395, 395, 440, 470, 474, 474, 476, 492, 492, 534, 534, 549, 589, 589, 624, 664, 680], "ζ = 3/4*": [60, 60, 125, 131, 157, 157, 180, 180, 196, 196, 196, 243, 272, 272, 325, 325, 328, 337, 337, 354, 357, 357, 370, 370, 376, 406, 406, 416, 473, 473, 474, 482, 486, 486, 533, 533, 569, 585, 585, 620, 664, 683], "ζ = 3/2": [95, 95, 123, 150, 150, 172, 172, 184, 201, 201, 227, 238, 313, 313, 318, 318, 323, 323, 335, 346, 346, 350, 371, 378, 388, 388, 410, 410, 466, 466, 484, 486, 486, 493, 532, 532, 579, 579, 587, 607, 666, 686]}}, "density_of_states": {"bin_width_cm-1": 40, "percent_of_modes": [0, 1, 3, 8, 8, 6, 5, 4, 15, 11, 6, 7, 7, 7, 3, 4, 5, 0]}, "mean_frequency_cm-1": 366, "mean_frequency_by_element_cm-1": {"Mg": 346, "Co": 215, "Fe": 253, "O": 443}, "debye_temperature_of_the_mean_frequency_K": 701, "widest_gap_cm-1": 0, "zero_point_energy_meV_per_atom": 68.0, "vibrational_free_energy_meV_per_atom": {"50 K": 68, "100 K": 67, "200 K": 60, "298 K": 46, "600 K": -32, "1000 K": -191}, "vibrational_entropy_J_per_K_mol_atoms": {"50 K": 0.6, "100 K": 3.0, "200 K": 10.2, "298 K": 16.9, "600 K": 31.9, "1000 K": 44.1}, "isochoric_heat_capacity_J_per_K_mol_atoms": {"50 K": 1.6, "100 K": 6.3, "200 K": 14.6, "298 K": 19.0, "600 K": 23.2, "1000 K": 24.3}, "isochoric_specific_heat_at_298_K_J_per_g_K": 0.613, "mean_on_site_force_constant_N_per_m": {"Mg": 190, "Co": 198, "Fe": 258, "O": 201}, "rms_displacement_along_one_axis_at_298_K_Å": {"Mg": 0.071, "Co": 0.069, "Fe": 0.066, "O": 0.071}, "rms_displacement_along_one_axis_at_0_K_Å": {"Mg": 0.048, "Co": 0.04, "Fe": 0.039, "O": 0.052}, "rms_displacement_by_axis_at_298_K_Å": {"Mg": {"c": 0.063, "perpendicular to c": 0.074}, "Co": {"c": 0.069, "perpendicular to c": 0.068}, "Fe": {"c": 0.069, "perpendicular to c": 0.064}, "O": {"c": 0.071, "perpendicular to c": 0.071}}}, "structure": {"cell": {"a": 5.946, "c": 14.593}, "sites": [["Mg", "3a", 0, 0, 0], ["Co", "3a", 0, 0, 0.3772], ["Fe", "3a", 0, 0, 0.6217], ["Fe", "9b", 0.1691, 0.8309, 0.8318], ["O", "3a", 0, 0, 0.2417], ["O", "3a", 0, 0, 0.7538], ["O", "9b", 0.1545, 0.8455, 0.0888], ["O", "9b", 0.1745, 0.8255, 0.5783]], "relaxed_in": "r²SCAN+U (U = 2.3 eV on Co and 2.5 eV on Fe)", "starting_structure": "a calculated one from the Materials Project"}, "ground_state": {"method": "r²SCAN+U", "program": "dft", "energy_above_hull_meV_per_atom": 13, "magnetic_order": "ferrimagnetic"}, "notes_on_the_results": {"notes": ["The zone's boundary is listed only where a wave doubles the cell. The softest mode there has 65% of its kinetic energy on Fe, 23% on O and 12% on Co, and moves the atoms mostly perpendicular to c. Fe moves furthest.", "The spectrum has no gap wider than 6 cm⁻¹."]}, "run_times": {"this_property": ["r²SCAN+U single point (14 atoms, 6×6×6 k-mesh, spin-polarised): 35 s on 4 vCPUs (AMD EPYC).", "r²SCAN+U single point, 83 runs (spin-polarised): from 20 s (14 atoms, 6×6×6 k-mesh) to 91 s (28 atoms, 108 k-points) on 16 vCPUs (AMD EPYC), summing to 83 min.", "PBEsol+U single point, 6 runs (14 atoms, spin-polarised): from 6 s (50 k-points, light settings) to 26 s (400 k-points) on 4 vCPUs (AMD EPYC), summing to 82 s.", "PBEsol+U search for the lowest filling of the orbitals, 2 runs (14 atoms, 16 k-points, spin-polarised, light settings): 4 to 19 s each on 4 vCPUs (AMD EPYC).", "PBEsol+U relaxation (14 atoms, 5×5×5 k-mesh, spin-polarised, 5 steps): 19 s on 4 vCPUs (AMD EPYC).", "PBEsol+U single point with band energies (14 atoms, 320 k-points, bands at 101 k-points, spin-polarised): 22 s on 16 vCPUs (AMD EPYC).", "PBEsol+U single point with band energies, 2 runs (14 atoms, 320 k-points, spin-polarised): 23 s (bands at 20 k-points) and 23 s (bands at 11 k-points) on 4 vCPUs (AMD EPYC).", "PBEsol+U DFPT permittivity and Born charges with their ground state (14 atoms, 196 k-points, further k-points of its own for the field's response, spin-polarised): 39 s on 16 vCPUs (AMD EPYC).", "phonopy, phonon spectrum and thermal properties from given force constants (14 atoms): 14 s on 4 vCPUs (Intel Xeon).", "phonopy, phonon density of states from given force constants (14 atoms): 7 s on 4 vCPUs (Intel Xeon).", "phonopy, phonon dispersion from given force constants (14 atoms): 2 s on 4 vCPUs (Intel Xeon).", "Together these used 23 vCPU-hours."]}}